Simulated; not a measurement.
{"formula": "NbTeSe", "space_group": "R3m", "property": "electric field gradients and quadrupole couplings", "method": {"name": "r²SCAN+rVV10", "program": "dft", "known_error": "In our tests on 74 crystals, none a known magnet or with a U, 83 quadrupole couplings lay typically 10% from the measured ones, but small ones can be far off, and in four salts with nearly degenerate d orbitals Fe's Mössbauer splittings were mostly 1.6 to 3 times too large."}, "notes": ["The gradients are for atoms at rest. Vzz is the tensor's principal value of largest size. A coupling is the size of eQVzz/h, for the isotope's tabulated quadrupole moment Q (Stone, IAEA, INDC(NDS)-0833, 2021).", "Spin–orbit coupling is left out, which can move the gradients at and beside Te. In our tests it moved some heavy elements' by next to nothing, and Bi's in Bi₂Se₃ by over half.", "The gradients are those of the magnetic state, whose order, uneven filling of the orbitals or slight distortion can give a site a gradient or an asymmetry that the structure's symmetry forbids. Where it makes a site's atoms differ, the largest is given. An NQR line leaves out the hyperfine field of that order, which would split it.", "The remaining notes are on the crystal's structure and ground state.", "r²SCAN+rVV10 can give a metal moments that are too large, or that the real one lacks, and can choose the wrong order."], "caution": "Some of these results are doubtful; see the notes after them.", "values": {"sites": {"Nb": {"Vzz_1e21_V_per_m2": -6.47, "asymmetry": 0.0, "Vzz_axis": "along c", "isotope": "93Nb", "quadrupole_coupling_size_MHz": 50.0, "highest_NQR_line_MHz": 8.34}, "Te": {"Vzz_1e21_V_per_m2": -16.0, "asymmetry": 0.0}, "Se": {"Vzz_1e21_V_per_m2": -2.72, "asymmetry": 0.0}}}, "structure": {"cell": {"a": 3.586, "c": 20.068}, "sites": [["Nb", "3a", 0, 0, 0], ["Te", "3a", 0, 0, 0.4283], ["Se", "3a", 0, 0, 0.2548]], "relaxed_in": "r²SCAN+rVV10", "starting_structure": "a calculated one, made by putting other elements into a structure from the Materials Project or the Crystallography Open Database and relaxing it with the learned potential PET-OMat"}, "ground_state": {"method": "r²SCAN+rVV10", "program": "dft", "energy_above_hull_meV_per_atom": 16, "magnetic_order": "ferromagnetic", "kind_of_order_is_decided_in_this_method": false}, "notes_on_the_results": {"notes": ["By Löwdin's projections, Nb's d orbitals hold 4.18 electrons, and dxy + dx²−y² − (dxz + dyz)/2 − dz² is −0.05, with z along the axis of Vzz. These counts move charge from anions to cations, so they compare only between sites with like neighbours, and to about 0.03 electron. A positive imbalance makes Vzz more positive, but uneven p orbitals, which aren't counted, often outweigh it.", "At Te and Se, a coarser mesh of k-points may change the gradient by up to a quarter, or by 0.04 × 10²¹ V/m² where it is small.", "The remaining notes are on the crystal's structure and ground state.", "The magnetic order is undecided, since the lowest states are too close to rank with confidence."]}, "run_times": {"this_property": ["r²SCAN+rVV10 single point with electric field gradients, 2 runs (3 atoms, spin-polarised): 62 s (5,776 k-points) and 1.9 min (16,384 k-points) on 16 vCPUs (AMD EPYC).", "r²SCAN+rVV10 single point (3 atoms, 3,200 k-points, spin-polarised): 46 s on 16 vCPUs (AMD EPYC).", "Together these used 59 vCPU-minutes."]}}